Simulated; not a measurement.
{"formula": "NaMo2O2(PO4)(P2O7)", "space_group": "P2_1/c", "property": "Bader charges", "method": {"name": "r²SCAN+U (U = 2.7 eV on Mo), with Bader's analysis of the density", "program": "our DFT code", "known_error": "In our tests on over 100 crystals, our DFT code's and VASP's mean charges of an element differed by 0.01 e in the median, and by about 0.3 e at most, in perchlorates, where our DFT code's match a calculation with all the electrons."}, "notes": ["Sites are numbered by element in the order of the structure's list, and are given only where an element's atoms differ by 0.05 e or more.", "A Bader charge is not an oxidation state: in a salt it's usually smaller, and in an alloy it also counts how the atoms share the space.", "Our own script averages the atoms' charges, and gives any maximum of the density on a bond between two like atoms of a non-metal or metalloid to those atoms.", "The remaining notes are on the crystal's structure and ground state.", "The gap in r²SCAN+U may be too narrow, but a U on Mo or W can also open a gap in a crystal that is really a metal.", "r²SCAN+U can choose the wrong magnetic order, or give one to a crystal that really has none.", "A U can give moments to a compound with one d electron that really has none, as it does the metal SrVO₃, and VO₂, whose ions really pair."], "structure": {"cell": {"a": 6.389, "b": 22.419, "c": 8.621, "beta": 126.12}, "sites": [["Na", "4e", 0.0281, 0.1332, 0.207], ["Mo", "4e", 0.252, 0.7082, 0.0375], ["Mo", "4e", 0.4447, 0.0641, 0.7195], ["P", "4e", 0.0208, 0.099, 0.8008], ["P", "4e", 0.3605, 0.2035, 0.5878], ["P", "4e", 0.4677, 0.5823, 0.3455], ["O", "4e", 0.0553, 0.6602, 0.7897], ["O", "4e", 0.0644, 0.2068, 0.4573], ["O", "4e", 0.1319, 0.0581, 0.7256], ["O", "4e", 0.1891, 0.5667, 0.7014], ["O", "4e", 0.1805, 0.7236, 0.4418], ["O", "4e", 0.2439, 0.1113, 0.0238], ["O", "4e", 0.2745, 0.0633, 0.48], ["O", "4e", 0.3107, 0.6243, 0.1789], ["O", "4e", 0.3684, 0.5772, 0.4669], ["O", "4e", 0.4269, 0.1884, 0.4456], ["O", "4e", 0.4532, 0.1539, 0.7379], ["O", "4e", 0.4921, 0.0228, 0.2181], ["O", "4e", 0.4914, 0.238, 0.1889]], "relaxed_in": "r²SCAN+U (U = 2.7 eV on Mo)", "starting_structure": "a measured one from the Crystallography Open Database"}, "values": {"mean_charges_e": {"Na": 0.91, "Mo": 2.72, "P": 3.9, "O": -1.39}, "charges_of_unlike_sites_e": {"O1": -1.48, "O2": -1.48, "O3": -1.46, "O4": -1.47, "O5": -0.81, "O6": -1.6, "O7": -0.82, "O8": -1.52, "O9": -1.54, "O10": -1.47, "O11": -1.46, "O12": -1.47, "O13": -1.47}, "mean_basin_volumes_Å3": {"Na": 9.2, "Mo": 9.8, "P": 2.8, "O": 16.1}}, "ground_state": {"method": "r²SCAN+U", "program": "our DFT code", "energy_above_hull_meV_per_atom": 0, "magnetic_order": "ferrimagnetic"}, "notes_on_the_results": {"notes": ["The remaining notes are on the crystal's structure and ground state.", "Its opposed Mo moments are equal, as in an antiferromagnet, and it counts as ferrimagnetic only because no symmetry relates their sites."]}, "run_times": {"this_property": ["Our DFT code, r²SCAN+U single point with Bader charges (76 atoms, 40 k-points, spin-polarised): 5.5 min on 16 vCPUs (AMD EPYC)."]}}